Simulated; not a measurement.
{"material": "Au(001) on MgF₂(110) (rutile structure)", "family": "metal films on oxides and halides", "design": {"metal": "Au(001)", "substrate": "MgF2(110)"}, "interface": "Au(001) on MgF₂(110) (rutile structure)", "metal_structure": "fcc", "model": "A clean film on a clean face, at 0 K. It is strained to a common cell with at least six of its atoms to a layer, and never to a smaller one or a multiple of that, even where the two lattices match, so it usually meets the face at many different sites. The work of adhesion is the work to part them, or twice the metal's surface energy if that is less. The contact angle follows from it by the Young–Dupré equation.", "method": "r²SCAN+rVV10 with PAW at 450 eV, in the DFT code. The learned potential PET-MAD searched for the face's reconstruction and the film's placing, and DFT relaxed the lowest that it found, with the ceramic's lower half held and the film's outer layers rigid. There is no dipole correction. Each material's crystal and surface energy, and an insulator's band edges, were calculated once beforehand, and aren't among this design's timed runs.", "check_against_measurements": {"summary": "The work of adhesion was compared with published wetting, mostly read at second hand (Harding 1970, Ogino 1973, Li 1992, Gladkikh 2015, and others). Nearly all is of liquid drops, whose works were divided by 0.78, the median ratio of the liquids' measured tensions to the calculated surface energies. On 46 pairs, changes were 0.73 J/m² off, against 0.84 for predicting none, but changes of substrate alone were no better than predicting none, and Fe, Co and Ni on silica came out about 1 J/m² too low. So the least change is supported only for a change of metal. A single contact angle, fitted to all pairs, does better, at 0.60. Pairs that reacted in the laboratory were left out, though some are allowed here, such as Ti on MgO. The angle was not scored, and the height and the barrier are unchecked. Three pairs that were found later, on Y₂O₃ and BaTiO₃, were missed by 0.4 to 0.6 J/m², and leave those figures nearly as they are. Only 16 of the listed crystals were compared, so the rest are unchecked, as are films of Sb, Bi and compounds.", "properties": {"work of adhesion": {"bar": "missed, with an error in a change of 0.73 J/m² where at most 0.45 was allowed, and 73% of signs right where 80% were needed", "least_change_taken_as_resolved": "0.8 J/m²"}}, "failed": {"a work of adhesion's change between two substrates": "an error in a change of 0.68 J/m², against a bar of 0.45 and 0.60 for predicting no change"}}, "work_of_adhesion_J_per_m2": 0.49, "work_to_part_J_per_m2": 0.49, "work_to_part_before_sides_relax_J_per_m2": 0.57, "work_to_part_by_PET_MAD_J_per_m2": 0.2, "given_back_as_sides_relax_J_per_m2": {"film": 0.04, "ceramic": 0.05}, "contact_angle_degrees": 131, "metal_surface_energy_J_per_m2": 1.39, "ceramic_surface_energy_mean_of_both_faces_J_per_m2": 0.91, "first_layer_above_highest_ceramic_atom_angstrom": 2.2, "first_layer_to_nearest_ceramic_atom": {"Au–F": {"least_angstrom": 2.59, "mean_angstrom": 3.01, "film_atoms": 9, "film_atoms_near_the_least": 6, "near_means_within_angstrom": 0.35}, "Au–Mg": {"least_angstrom": 3.32, "mean_angstrom": 3.64, "film_atoms": 9, "film_atoms_near_the_least": 4, "near_means_within_angstrom": 0.35}}, "in_the_top_angstrom_of_a_cell_of_the_bare_face": "1 F", "area_angstrom2": 79.1, "film_principal_strains": [0.0587, -0.012], "angle_as_laid_between_film_shortest_in_plane_bond_and_face_shortest_repeat_degrees": 47.0, "k_mesh": [3, 3, 1], "electron_barrier_with_HSE06_edges_eV": 3.35, "ceramic_HSE06_gap_on_its_mesh_eV": 9.54, "barrier_range_over_the_middle_atoms_eV": 1.17, "barrier_definition": "The bulk's HSE06 conduction edge, lined up on the electrostatic potential at the slab's middle atoms, less the slab's r²SCAN+rVV10 Fermi level. The range is the span of those atoms' line-ups. That span is between single sites of a thin, relaxed slab, and isn't the mean's error. In 173 test designs the innermost atoms alone moved the mean by at most about 0.25 eV.", "bulk_HSE06_and_r2SCAN_edges_seconds_on_16_CPUs": 7, "structure_relaxed_by_PET_MAD": {"cell_angstrom": [[-6.511, 6.076, 0.0], [-6.511, -6.076, 0.0], [0.0, 0.0, 28.338]], "elements": ["F", "F", "F", "F", "Mg", "Mg", "Mg", "Mg", "Mg", "Mg", "Mg", "Mg", "F", "F", "F", "F", "F", "F", "F", "F", "F", "F", "F", "F", "F", "F", "F", "F", "Mg", "Mg", "Mg", "Mg", "Mg", "Mg", "Mg", "Mg", "F", "F", "F", "F", "F", "F", "F", "F", "F", "F", "F", "F", "F", "F", "F", "F", "Mg", "Mg", "Mg", "Mg", "Mg", "Mg", "Mg", "Mg", "F", "F", "F", "F", "F", "F", "F", "F", "F", "F", "F", "F", "Au", "Au", "Au", "Au", "Au", "Au", "Au", "Au", "Au", "Au", "Au", "Au", "Au", "Au", "Au", "Au", "Au", "Au", "Au", "Au", "Au", "Au", "Au", "Au", "Au", "Au", "Au", "Au", "Au", "Au", "Au", "Au", "Au", "Au", "Au", "Au"], "positions_angstrom": [[-3.255, 3.034, 5.5], [-3.255, -0.004, 5.5], [-9.766, -0.004, 5.5], [-9.766, 3.034, 5.5], [-9.764, -1.523, 6.635], [-3.253, 1.515, 6.635], [-9.764, 1.515, 6.635], [-3.253, -1.523, 6.635], [-6.509, -3.041, 6.85], [-6.509, 6.073, 6.85], [-6.509, -0.003, 6.85], [-6.509, 3.035, 6.85], [-5.281, 4.554, 6.673], [-5.281, 1.516, 6.673], [-5.281, -4.56, 6.673], [-5.281, -1.522, 6.673], [-7.736, -1.522, 6.669], [-7.736, -4.56, 6.669], [-7.736, 1.516, 6.669], [-7.736, 4.554, 6.669], [-9.764, -3.04, 8.052], [-3.253, -0.002, 8.052], [-9.764, -0.002, 8.052], [-9.764, 3.036, 8.052], [-6.511, -3.039, 8.766], [-13.022, -0.0, 8.766], [-6.511, -0.0, 8.766], [-6.511, 3.038, 8.766], [-6.511, -1.519, 10.04], [-6.511, -4.557, 10.04], [-6.511, 1.519, 10.04], [-6.511, 4.557, 10.04], [-3.256, 3.038, 10.04], [-3.256, -0.0, 10.04], [-9.767, 0.0, 10.04], [-3.256, -3.038, 10.04], [-8.483, -1.519, 10.04], [-1.971, 1.519, 10.04], [-8.483, 1.519, 10.04], [-1.971, -1.519, 10.04], [-11.052, -1.519, 10.04], [-4.54, 1.519, 10.04], [-11.052, 1.519, 10.04], [-4.54, -1.519, 10.04], [-6.513, -3.042, 11.334], [-6.513, 6.078, 11.336], [-6.512, -0.003, 11.352], [-6.512, 3.04, 11.354], [-9.766, -3.04, 12.023], [-3.253, -0.0, 12.023], [-9.766, -0.001, 12.023], [-9.764, 3.037, 12.023], [-9.766, -1.519, 13.354], [-3.254, 1.518, 13.355], [-9.766, 1.517, 13.354], [-3.254, -1.52, 13.354], [-6.51, -3.042, 13.269], [-13.021, 0.003, 13.271], [-6.509, -0.005, 13.311], [-6.509, 3.04, 13.316], [-5.262, 4.57, 13.403], [-5.26, 1.516, 13.409], [-5.263, -4.557, 13.4], [-5.261, -1.533, 13.397], [-7.757, -1.532, 13.402], [-7.755, -4.557, 13.405], [-7.758, 1.516, 13.412], [-7.757, 4.57, 13.407], [-3.252, 3.038, 14.549], [-3.254, -0.002, 14.552], [-9.767, -0.002, 14.552], [-9.768, 3.037, 14.549], [-13.018, 1.403, 16.686], [-10.971, 3.462, 16.782], [-15.075, -0.64, 16.789], [-10.961, -0.641, 16.791], [-8.555, 1.418, 16.811], [-13.019, -2.658, 16.633], [-15.066, 3.46, 16.78], [-13.02, 5.493, 16.643], [-17.484, 1.416, 16.811], [-15.21, 1.413, 18.733], [-13.02, 3.445, 18.755], [-10.829, 5.462, 18.748], [-13.02, -0.623, 18.762], [-10.83, 1.414, 18.734], [-8.702, 3.439, 18.749], [-10.826, -2.638, 18.749], [-8.699, -0.616, 18.747], [-6.509, 1.415, 18.79], [-13.018, 1.413, 20.788], [-10.848, 3.438, 20.788], [-15.188, -0.613, 20.788], [-10.848, -0.613, 20.788], [-8.677, 1.413, 20.788], [-13.018, -2.638, 20.788], [-15.188, 3.438, 20.788], [-13.018, 5.464, 20.788], [-17.359, 1.413, 20.788], [-15.189, 1.413, 22.838], [-13.018, 3.438, 22.838], [-10.848, 5.464, 22.838], [-13.018, -0.613, 22.838], [-10.848, 1.413, 22.838], [-8.677, 3.438, 22.838], [-10.848, -2.638, 22.838], [-8.677, -0.613, 22.838], [-6.507, 1.413, 22.838]]}, "structure_relaxed_by_DFT": {"cell_angstrom": [[-6.511, 6.076, 0.0], [-6.511, -6.076, 0.0], [0.0, 0.0, 28.338]], "elements": ["F", "F", "F", "F", "Mg", "Mg", "Mg", "Mg", "Mg", "Mg", "Mg", "Mg", "F", "F", "F", "F", "F", "F", "F", "F", "F", "F", "F", "F", "F", "F", "F", "F", "Mg", "Mg", "Mg", "Mg", "Mg", "Mg", "Mg", "Mg", "F", "F", "F", "F", "F", "F", "F", "F", "F", "F", "F", "F", "F", "F", "F", "F", "Mg", "Mg", "Mg", "Mg", "Mg", "Mg", "Mg", "Mg", "F", "F", "F", "F", "F", "F", "F", "F", "F", "F", "F", "F", "Au", "Au", "Au", "Au", "Au", "Au", "Au", "Au", "Au", "Au", "Au", "Au", "Au", "Au", "Au", "Au", "Au", "Au", "Au", "Au", "Au", "Au", "Au", "Au", "Au", "Au", "Au", "Au", "Au", "Au", "Au", "Au", "Au", "Au", "Au", "Au"], "positions_angstrom": [[-3.255, 3.034, 5.5], [-3.255, -0.004, 5.5], [-9.766, -0.004, 5.5], [-9.766, 3.034, 5.5], [-9.764, -1.523, 6.635], [-3.253, 1.515, 6.635], [-9.764, 1.515, 6.635], [-3.253, -1.523, 6.635], [-6.509, -3.041, 6.85], [-6.509, 6.073, 6.85], [-6.509, -0.003, 6.85], [-6.509, 3.035, 6.85], [-5.281, 4.554, 6.673], [-5.281, 1.516, 6.673], [-5.281, -4.56, 6.673], [-5.281, -1.522, 6.673], [-7.736, -1.522, 6.669], [-7.736, -4.56, 6.669], [-7.736, 1.516, 6.669], [-7.736, 4.554, 6.669], [-9.764, -3.04, 8.052], [-3.253, -0.002, 8.052], [-9.764, -0.002, 8.052], [-9.764, 3.036, 8.052], [-6.511, -3.039, 8.766], [-13.022, -0.0, 8.766], [-6.511, -0.0, 8.766], [-6.511, 3.038, 8.766], [-6.511, -1.519, 10.04], [-6.511, -4.557, 10.04], [-6.511, 1.519, 10.04], [-6.511, 4.557, 10.04], [-3.256, 3.038, 10.04], [-3.256, 0.0, 10.04], [-9.767, 0.0, 10.04], [-3.256, -3.038, 10.04], [-8.483, -1.519, 10.04], [-1.971, 1.519, 10.04], [-8.483, 1.519, 10.04], [-1.971, -1.519, 10.04], [-11.052, -1.519, 10.04], [-4.54, 1.519, 10.04], [-11.052, 1.519, 10.04], [-4.54, -1.519, 10.04], [-6.511, -3.041, 11.332], [-6.511, 6.078, 11.332], [-6.511, -0.003, 11.343], [-6.511, 3.036, 11.344], [-9.767, -3.044, 12.01], [-3.258, -0.004, 12.01], [-9.767, -0.004, 12.01], [-9.769, 3.032, 12.01], [-9.768, -1.525, 13.36], [-3.254, 1.512, 13.362], [-9.771, 1.512, 13.362], [-3.257, -1.525, 13.36], [-6.512, -3.046, 13.286], [-13.024, -0.007, 13.288], [-6.512, -0.009, 13.32], [-6.512, 3.032, 13.323], [-5.263, 4.556, 13.366], [-5.262, 1.51, 13.384], [-5.266, -4.564, 13.37], [-5.263, -1.534, 13.374], [-7.761, -1.533, 13.373], [-7.759, -4.564, 13.369], [-7.762, 1.51, 13.384], [-7.762, 4.556, 13.365], [-3.252, 3.031, 14.537], [-3.248, -0.008, 14.54], [-9.775, -0.008, 14.54], [-9.772, 3.032, 14.537], [-13.023, 1.42, 16.696], [-10.992, 3.459, 16.778], [-15.045, -0.636, 16.777], [-11.001, -0.636, 16.778], [-8.529, 1.413, 16.781], [-13.022, -2.655, 16.625], [-15.054, 3.459, 16.777], [-13.023, 5.478, 16.637], [-17.516, 1.413, 16.782], [-15.237, 1.411, 18.673], [-13.023, 3.445, 18.732], [-10.814, 5.464, 18.682], [-13.023, -0.62, 18.732], [-10.808, 1.411, 18.674], [-8.716, 3.434, 18.681], [-10.818, -2.643, 18.682], [-8.72, -0.612, 18.682], [-6.511, 1.411, 18.744], [-13.021, 1.412, 20.664], [-10.85, 3.437, 20.664], [-15.191, -0.614, 20.664], [-10.85, -0.614, 20.664], [-8.68, 1.412, 20.664], [-13.021, -2.639, 20.664], [-15.191, 3.437, 20.664], [-13.021, 5.462, 20.664], [-17.362, 1.412, 20.664], [-15.191, 1.412, 22.714], [-13.021, 3.437, 22.714], [-10.85, 5.462, 22.714], [-13.021, -0.614, 22.714], [-10.85, 1.412, 22.714], [-8.68, 3.437, 22.714], [-10.85, -2.639, 22.714], [-8.68, -0.614, 22.714], [-6.509, 1.412, 22.714]]}, "run_times": ["search of a film's placings with PET-MAD (108 atoms): 63 s on 16 vCPUs (AMD EPYC).", "r²SCAN+rVV10 relaxation of a slab, 5 runs (36 to 108 atoms): 44 to 151 s each on 16 vCPUs (AMD EPYC).", "r²SCAN+rVV10 levels of a slab (108 atoms): 101 s on 16 vCPUs (AMD EPYC)."]}